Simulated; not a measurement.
{"formula": "Ru2SbTe3", "space_group": "Pm", "property": "Bader charges", "method": {"name": "r²SCAN, with Bader's analysis of the density", "program": "our DFT code", "known_error": "In our tests on over 100 crystals, our DFT code's and VASP's mean charges of an element differed by 0.01 e in the median, and by about 0.3 e at most, in perchlorates, where our DFT code's match a calculation with all the electrons."}, "notes": ["Sites are numbered by element in the order of the structure's list, and are given only where an element's atoms differ by 0.05 e or more.", "A Bader charge is not an oxidation state: in a salt it's usually smaller, and in an alloy it also counts how the atoms share the space.", "Our own script averages the atoms' charges, and gives any maximum of the density on a bond between two like atoms of a non-metal or metalloid to those atoms.", "Electrons between the atoms, as in an electride, count as an atom's unless the density has a maximum there.", "The values leave out spin–orbit coupling."], "values": {"mean_charges_e": {"Ru": -0.18, "Sb": 0.34, "Te": 0.01}, "charges_of_unlike_sites_e": {"Ru1": -0.14, "Ru2": -0.22, "Te1": -0.03, "Te2": 0.03, "Te3": 0.03}, "mean_basin_volumes_Å3": {"Ru": 18.1, "Sb": 23.9, "Te": 25.8}}, "structure": {"cell": {"a": 5.463, "b": 3.883, "c": 6.484, "beta": 90.48}, "sites": [["Ru", "1a", 0, 0, 0], ["Ru", "1b", 0.4953, 0.5, 0.503], ["Sb", "1a", 0.7837, 0, 0.3589], ["Te", "1a", 0.2031, 0, 0.6325], ["Te", "1b", 0.2832, 0.5, 0.1387], ["Te", "1b", 0.7119, 0.5, 0.8642]], "relaxed_in": "r²SCAN", "starting_structure": "a calculated one from the Open Quantum Materials Database"}, "ground_state": {"method": "r²SCAN", "program": "our DFT code", "energy_above_hull_meV_per_atom": 49, "magnetic_order": "none"}, "run_times": {"this_property": ["Our DFT code, r²SCAN single point with Bader charges (6 atoms, 648 k-points): 49 s on 4 vCPUs (AMD EPYC)."]}}